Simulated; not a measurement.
{"formula": "KOs2O6", "space_group": "Fd-3m", "property": "sound speeds, the Debye temperature, and rough estimates of the thermal conductivity", "method": {"name": "Christoffel's equation for sound, starting from the crystal as relaxed in MS2", "program": "VASP 6.6.1", "run_in": "MS2", "by_quantity": ["Debye temperature, longitudinal speed of sound, transverse speed of sound: MS2, from the elastic constants"], "in_general": "The elastic constants, from strained cells in the ground state's own method, give the speeds and the Debye temperature. Cahill's model gives the conductivity of a glass, and Slack's formula a rough one for the crystal, with no scattering calculated and the anharmonicity guessed from Poisson's ratio. In our test on 51 measured crystals, with r²SCAN's elastic constants, Slack's was typically off by a factor of 2.6, either way. The ground state's own program gives the stresses. Our own scripts fit the elastic constants to them, and apply the published formulas."}, "caution": "Some of these results are doubtful; see the notes after them.", "values": {"longitudinal_sound_speed_of_a_polycrystal_in_km/s": 6.18, "shear_sound_speed_of_a_polycrystal_in_km/s": 3.58, "Debye_mean_of_the_sound_speeds_in_km/s": 3.96, "highest_sound_speed_in_any_direction_in_km/s": 6.39, "lowest_sound_speed_in_any_direction_in_km/s": 3.21, "acoustic_impedance_of_a_polycrystal_in_MRayl": 41.2, "Debye_temperature_from_the_elastic_constants_in_K": 486, "least_lattice_thermal_conductivity_at_300_K_by_Cahill's_model_in_W/(m_K)": 1.08, "lattice_thermal_conductivity_at_300_K_by_Slack's_formula_in_W/(m_K)": null}, "structure": {"origin_choice": 2, "cell": {"a": 10.092}, "sites": [["K", "8a", 0.125, 0.125, 0.125], ["Os", "16d", 0.5, 0.5, 0.5], ["O", "48f", 0.4341, 0.125, 0.125]], "relaxed_in": "MS2", "starting_structure": "a measured one from the Crystallography Open Database"}, "notes_on_the_results": {"notes": ["Sound, from the elastic constants by VASP's MS2: in a polycrystal 6.18 km/s lengthwise and 3.58 in shear, from a bulk modulus of 141 GPa, a shear modulus of 85.4 GPa and a density of 6.66 g/cm³. Its acoustic impedance is 41.2 MRayl.", "The three waves' speeds in km/s are 5.91, 3.85 and 3.85 along a. Over all directions they range from 3.21 to 6.39.", "Debye temperature: 486 K, from a mean speed of 3.96 km/s, which is over the single crystal's directions and weights the slowest waves most.", "Cahill's model gives 1.08 W/(m K) at 300 K for the conductivity that its lattice would have as a glass, which is roughly the least that it could have.", "In MS2 it is a metal, whose electrons carry and scatter heat, so Slack's estimate is left out.", "A strain moves atoms by up to 0.07 Å, so a constant may depend on the strain's size."]}, "run_times": {"this_calculation": ["The learned potential PET-OMat, finite-difference Hessian to precondition DFT's relaxation, 3 runs (18 atoms): 14 to 16 s each on 4 vCPUs (AMD EPYC), summing to 45 s.", "VASP, MS2 relaxation in a fixed cell for the elastic constants, 2 runs (18 atoms, 8×8×8 k-mesh, 6 steps): 20 to 23 min each on 32 vCPUs (AMD EPYC).", "VASP, MS2 relaxation in a fixed cell for the elastic constants (18 atoms, 8×8×8 k-mesh, 2 steps): 4.8 min on 16 vCPUs (AMD EPYC).", "VASP, MS2 single point for the elastic constants (18 atoms, 8×8×8 k-mesh): 3.9 min on 16 vCPUs (Intel Xeon).", "Together these used 25 vCPU-hours."]}}